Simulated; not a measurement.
{"formula": "Zn2MnSiO4(OH)2", "space_group": "P2_1/c", "property": "refractive index and optical absorption", "method": {"name": "r²SCAN+U by independent particles, moved to HSE06's gap, without excitons, local fields, phonons or spin–orbit coupling", "program": "dft", "known_error": "We have no test on magnets, and in our tests on 54 other crystals with direct gaps over 1.2 eV, it missed the refractive index measured below the gap by 3% on average."}, "notes": ["In a magnet one shift for all transitions is crude, and those within an ion's own shell, which colour many such crystals, are missing.", "The onsets share the error of HSE06's gap. In our tests on eight chalcogenides of divalent manganese, HSE06 missed the measured gap by 0.3 eV on average, and was about 1 eV too narrow in the one oxide.", "The remaining notes are on the crystal's structure and ground state.", "In our tests on oxides of divalent Mn or Ni, the gap in r²SCAN with a U was mostly too narrow, by up to 1.8 eV.", "r²SCAN+U can choose the wrong magnetic order, or give one to a crystal that really has none."], "values": {"refractive_index_at_long_wavelengths": 1.71, "electronic_permittivity": 2.94, "refractive_index_at_589_nm": 1.74, "refractive_index_at_589_nm_by_polarisation": {"at 36° from c": 1.73, "along b": 1.74, "at 42° from a": 1.74}, "birefringence_at_long_wavelengths": 0.016, "birefringence_at_589_nm": 0.018, "abbe_number": 43, "onset_of_direct_absorption_at_1_per_μm_eV": 4.35, "onset_above_band_gap_eV": 1.54, "onset_of_direct_absorption_at_10_per_μm_eV": 5.8, "direct_absorption_at_589_nm_per_μm": 0, "efficiency_of_an_ideal_solar_cell_0.5_μm_thick_by_direct_absorption_percent": 1.0}, "measured": ["Measured: refractive index 1.741 (hodgkinsonite, monoclinic, at 589 nm).", "Measured: refractive index 1.742 (hodgkinsonite, at 589 nm).", "Measured: size of the birefringence 0.022 (hodgkinsonite, single crystal, at 589 nm).", "Measured: size of the birefringence 0.024 (hodgkinsonite)."], "structure": {"cell": {"a": 11.755, "b": 5.297, "c": 8.177, "beta": 95.6}, "sites": [["Zn", "4e", 0.0801, 0.0649, 0.271], ["Zn", "4e", 0.2498, 0.0609, 0.6062], ["Mn", "4e", 0.4522, 0.7427, 0.3928], ["H", "4e", 0.3632, 0.2798, 0.9075], ["H", "4e", 0.3662, -0.0204, 0.1449], ["Si", "4e", 0.1704, 0.565, 0.4307], ["O", "4e", 0.0646, 0.0744, 0.8203], ["O", "4e", 0.139, 0.6391, 0.96], ["O", "4e", 0.1932, 0.0801, 0.1075], ["O", "4e", 0.2842, 0.5381, 0.3323], ["O", "4e", 0.3843, 0.0901, 0.4885], ["O", "4e", 0.4432, 0.5873, 0.6504]], "relaxed_in": "r²SCAN+U (U = 1.7 eV on Mn)", "starting_structure": "a measured one from the Crystallography Open Database"}, "ground_state": {"method": "r²SCAN+U", "program": "dft", "energy_above_hull_meV_per_atom": 0, "magnetic_order": "antiferromagnetic"}, "notes_on_the_results": {"notes": ["Every transition is moved up by 1.08 eV, which makes the least direct gap 2.89 eV, as in HSE06. The band gap in HSE06 is 2.82 eV, and without phonons nothing is absorbed between the two.", "The transition across r²SCAN+U's least direct gap, at Γ, is forbidden or nearly so: its Kane energy 2|p|²/m is under 0.01 eV. The first transition at that point whose mean Kane energy is 1 eV or more lies 2.45 eV higher.", "Direct absorption that is under 1 per μm, but can still matter in a thick piece, begins at the least direct gap of 2.89 eV.", "Some polarisation reaches 1 per μm at 3.65 eV, and at 4.68 eV all of them do, a spread of 1.03 eV. The first polarisation lies at 16° from a and the last at 7° from c, 86° apart.", "Sunlight (AM1.5G) offers 3.0 mA/cm² above the band gap of 2.82 eV, of which a film 500 nm thick on a mirror, with no reflection at its front, absorbs 0.4 by direct transitions. With only the radiative loss of a perfect absorber with that gap, a film's efficiency would be 1.0%."]}, "run_times": {"this_property": ["HSE06 single point with band energies (48 atoms, 18 k-points, bands at 6 k-points, spin-polarised): 78 s on 32 vCPUs (AMD EPYC).", "r²SCAN+U single point with independent-particle optics (48 atoms, 80 k-points, 302 bands, k·p interpolation between the k-points, spin-polarised): 4.0 min on 16 vCPUs (AMD EPYC).", "r²SCAN+U single point with independent-particle optics (48 atoms, 80 k-points, 1 k-point for the optics, 83 empty bands, spin-polarised): 2.3 min on 16 vCPUs (AMD EPYC).", "Together these used 2.4 vCPU-hours."]}}